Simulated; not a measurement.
{"formula": "Y8SiSe4S3", "space_group": "R-3m", "property": "surface energy and work function", "of": {"face": "(0 0 0 1)", "terminations": ["4 Se, with 4 Y at 1.80 Å beneath it as cut", "4 Y, with SiS3 at 1.52 Å beneath it as cut"]}, "method": {"name": "r²SCAN on a slab", "program": "dft", "known_error": "In our r²SCAN tests, work functions were 0.2 eV too low on average and up to 0.7 (37 faces of 16 crystals), and five elements' mean surface energies within 21% of measurement; compounds' are untested."}, "notes": ["The surface stress is rough: in our test on one face of a metal, it went from 0.8 to 1.9 N/m with the mesh and the thickness.", "The cut breaks 21.6 Y–Se (2.92 to 2.94 Å) bonds per nm², for the two new faces together.", "The slab's two sides differ, so its energy and stress are their means, and any pair of numbers is in the order of the terminations.", "The slab is bare and stoichiometric. A learned potential (PET-OMat) chose its cut and starting positions, from which r²SCAN relaxed it, with its middle held. A reconstruction may have been missed, and no other thickness was tried."], "structure": {"cell": {"a": 8.004, "c": 19.969}, "sites": [["Y", "6c", 0, 0, 0.2576], ["Y", "18h", 0.1656, 0.8344, 0.0766], ["Si", "3a", 0, 0, 0], ["Se", "3b", 0, 0, 0.5], ["Se", "9d", 0.5, 0, 0.5], ["S", "9e", 0.5, 0, 0]], "relaxed_in": "r²SCAN", "starting_structure": "a calculated one from the Alexandria database", "slab": {"atoms": 32, "thickness_A": 13.3, "surface_cell": {"a": 8.0, "b": 8.0, "gamma": 120.0}}}, "values": {"mean_surface_energy_J_per_m2": 1.3, "work_function_eV": [5.58, 3.71], "mean_tensile_surface_stress_averaged_over_directions_N_per_m": 0.0, "outer_atoms_move_out_from_slab_middle_A": [{"Se": -0.02}, {"Y": -0.03}]}, "ground_state": {"method": "r²SCAN", "program": "dft", "energy_above_hull_meV_per_atom": 3, "magnetic_order": "none"}, "notes_on_the_results": {"notes": ["Another cut of this face gives 1.12 J/m², as the mean of its two sides."]}, "run_times": {"this_property": ["The learned potential PET-OMat, first guess at the structure, which DFT may not use (16 atoms): 8 s on 4 vCPUs (Intel Xeon).", "The learned potential PET-OMat, screening and relaxations of candidate slabs, 3 runs (at most 112 atoms): from 39 s (1 face) to 2.5 min (13 faces) on 16 vCPUs (AMD EPYC), summing to 4.0 min.", "r²SCAN relaxation in a fixed cell, 6 runs (32 atoms, 25 k-points, cell with vacuum): from 23 s (7 steps) to 1.8 min (5 steps) on 16 vCPUs, summing to 7.6 min.", "r²SCAN single point, 9 runs: from 34 s to 88 s (both of those: 32 atoms, 49 k-points, cell with vacuum) on 16 vCPUs, summing to 7.6 min.", "Together these used 5.2 vCPU-hours.", "These runs were for 6 cuts of its faces together."]}}